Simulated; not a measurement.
{"material": "Al₀.₀₆₂₅Ga₀.₉₃₇₅N/In₀.₁₈₇₅Ga₀.₈₁₂₅N on GaN(0001)", "family": "junctions of wurtzite nitrides and oxides", "design": {"substrate": "GaN", "face": "0001", "first": "Al0.0625Ga0.9375N", "second": "In0.1875Ga0.8125N"}, "junction": "Al₀.₀₆₂₅Ga₀.₉₃₇₅N/In₀.₁₈₇₅Ga₀.₈₁₂₅N on GaN(0001)", "substrate": "GaN", "face": "0001", "method": "VASP 6.6.1, with our DFT code for larger cells. Each layer is strained to the substrate's lattice and relaxed in r²SCAN+rVV10. Its band edges are HSE06's, plus the shift that spin–orbit coupling gives the valence edge in r²SCAN. In the second layer, the runs without and with the coupling were repeated with a tighter solver, and the shift is from those. A superlattice of the two, relaxed in r²SCAN, lines them up. An alloy's conduction edge is the centre of its lowest unfolded valley. For the second layer, our DFT code then relaxed the small cell and several random ones of 256 atoms in r²SCAN+rVV10, under the same strain, and calculated their levels in HSE06. The random cells' mean edges take the place of the small cell's. They are lined up with that cell by the mean potential at their atoms. The two programs' energies are matched at the small cell's highest filled and lowest empty levels, and our DFT code's unfolded weights are scaled to match VASP's in the small cell. The superlattice, the spin–orbit shift and the structures that are shown are the small cell's.", "check_against_measurements": {"summary": "Against ten measured wurtzite junctions, all with GaN or ZnO as one side, changes in the barrier for holes were worse than predicting none. That comes from ScAlN on GaN, which missed a second-hand value (Jin et al., 2020, as quoted by Lonergan et al., 2026) by 0.79 eV. Our DFT code gives the same barrier within 0.01, and the cause is unchecked. Scandium was left out of these rules after that was seen. The other nine missed by 0.07 on average, where their measured barriers average only 0.11 and none is over 0.25, so they miss the bar too. Of four barriers for electrons, two came out at about half the measured value, and one at over twice it. Larger barriers are unchecked, and the gaps weren't scored.", "properties": {"barrier for electrons": {"bar": "missed, with only four measured junctions against the six needed, which were 0.18 eV off on barriers that average 0.33", "least_change_taken_as_resolved": "0.35 eV"}, "barrier for holes": {"bar": "missed, with an error in a change of 0.25 eV, or 0.09 without one junction with scandium, where predicting no change has 0.17 and the bar is half of that", "least_change_taken_as_resolved": "0.35 eV"}}, "failed": {"barrier for holes, counting one junction with scandium, which was then left out of the family": "an error in a change of 0.25 eV, against a bar of 0.09 and 0.17 for predicting no change"}}, "limits": "The atoms are at rest and the interfaces abrupt. Each layer is taken as coherent and uniform, whether or not it could be grown so. This method's gaps are mostly too small, by up to about 0.3 eV in cubic III–V compounds, 0.5 in cubic II–VI ones and 0.9 in ZnO, so it can close a narrow gap that is really open. On this polar face the layers' polarisation gives them fields. The barriers are the steps at the interfaces, without those. In the second layer, the small cell lines indium up in a chain, which tends to lift and split its top valence levels. That is why the edges are from larger cells. The splitting and the structures that are shown, the superlattice's too, have the chain, and aren't the random alloy's. The random cells' standard errors are only from the scatter between them, and their edges aren't known to have converged with their size. The alloy of the first layer has only its small cell. An alloy's small cell can split its top valence bands without any strain, which lifts its valence edge. The small cell also mixes the valleys, so the conduction edge can lie 0.3 eV or more above the cell's lowest level, and is then uncertain by about 0.1. The line-up is the mean over two cuts of the alloy's cell, of which the first is shown. The check against measurements was made without the larger cells or the tighter solver, so it doesn't test those steps.", "definition": "A barrier is the step in energy that a carrier meets in passing from the first layer into the second, as the mean of the superlattice's two interfaces. For electrons it is the second layer's conduction edge less the first's, and for holes the first layer's valence edge less the second's.", "barriers_eV": {"HSE06": {"electrons": -0.572, "holes": -0.261}, "HSE06 with spin–orbit coupling": {"electrons": -0.572, "holes": -0.257}}, "alignment_as_calculated": "of type I, with both carriers in the second layer, though its smaller barrier is near enough to zero for the method's error to change the type", "fields_along_0001_in_the_superlattices_layers_MV_per_cm": [2.6, -2.1], "first_layer": {"material": "Al0.0625Ga0.9375N", "cell": "one special quasirandom structure of 32 atoms", "unstrained_a_by_Vegards_law_A": 3.177, "mean_strain_in_plane_percent": 0.16, "strain_along_growth_axis_percent": -0.05, "mean_tensile_stress_in_plane_GPa": 0.8, "mean_bond_lengths_A": {"Al–N": 1.897, "Ga–N": 1.948}, "band_gap_eV": {"HSE06": 3.349, "HSE06 with spin–orbit coupling": 3.346}, "HSE06_valleys_above_conduction_edge_eV": {"Γ": [0.0], "U": [2.1, 2.1, 2.1], "K": [2.98], "M": [3.01, 3.01, 3.01]}, "r2SCAN_splitting_of_top_two_valence_bands_by_strain_and_the_cells_low_symmetry_eV": 0.004, "structure_before_relaxing": {"cell_A": [[6.364, 0.0, 0.0], [-3.182, 5.511, 0.0], [0.0, 0.0, 10.326]], "symbols": ["Al", "N", "Ga", "N", "Ga", "N", "Ga", "N", "Ga", "N", "Ga", "N", "Ga", "N", "Ga", "N", "Ga", "N", "Ga", "N", "Ga", "N", "Ga", "N", "Ga", "N", "Ga", "N", "Ga", "N", "Ga", "N"], "positions_A": [[0.0, 1.837, 1.291], [0.0, 1.837, 3.227], [1.591, 0.919, 3.872], [1.591, 0.919, 0.645], [0.0, 1.837, 6.454], [0.0, 1.837, 8.39], [1.591, 0.919, 9.035], [1.591, 0.919, 5.809], [-1.591, 4.593, 1.291], [-1.591, 4.593, 3.227], [0.0, 3.674, 3.872], [0.0, 3.674, 0.645], [-1.591, 4.593, 6.454], [-1.591, 4.593, 8.39], [0.0, 3.674, 9.035], [0.0, 3.674, 5.809], [3.182, 1.837, 1.291], [3.182, 1.837, 3.227], [4.773, 0.919, 3.872], [4.773, 0.919, 0.645], [3.182, 1.837, 6.454], [3.182, 1.837, 8.39], [4.773, 0.919, 9.035], [4.773, 0.919, 5.809], [1.591, 4.593, 1.291], [1.591, 4.593, 3.227], [3.182, 3.674, 3.872], [3.182, 3.674, 0.645], [1.591, 4.593, 6.454], [1.591, 4.593, 8.39], [3.182, 3.674, 9.035], [3.182, 3.674, 5.809]]}, "structure_after_relaxing": {"cell_A": [[6.364, 0.0, 0.0], [-3.182, 5.511, 0.0], [0.0, 0.0, 10.33]], "symbols": ["Al", "N", "Ga", "N", "Ga", "N", "Ga", "N", "Ga", "N", "Ga", "N", "Ga", "N", "Ga", "N", "Ga", "N", "Ga", "N", "Ga", "N", "Ga", "N", "Ga", "N", "Ga", "N", "Ga", "N", "Ga", "N"], "positions_A": [[-0.0, 1.837, 1.282], [-0.0, 1.837, 3.179], [1.585, 0.922, 3.859], [1.556, 0.939, 0.671], [0.0, 1.837, 6.452], [-0.0, 1.837, 8.399], [1.588, 0.92, 9.043], [1.589, 0.92, 5.811], [-1.59, 4.594, 1.284], [-1.591, 4.593, 3.234], [-0.0, 3.667, 3.859], [0.0, 3.634, 0.671], [-1.589, 4.594, 6.45], [-1.588, 4.594, 8.404], [-0.0, 3.671, 9.043], [-0.0, 3.672, 5.811], [3.182, 1.836, 1.284], [3.182, 1.837, 3.234], [4.779, 0.922, 3.859], [4.808, 0.939, 0.671], [3.182, 1.835, 6.45], [3.182, 1.834, 8.404], [4.776, 0.92, 9.043], [4.775, 0.92, 5.811], [1.59, 4.594, 1.284], [1.591, 4.593, 3.234], [3.182, 3.674, 3.868], [3.182, 3.674, 0.65], [1.589, 4.594, 6.45], [1.588, 4.594, 8.404], [3.182, 3.674, 9.033], [3.182, 3.674, 5.82]]}}, "second_layer": {"material": "In0.1875Ga0.8125N", "cell": "one special quasirandom structure of 32 atoms, and 6 random cells of 256 for its edges", "unstrained_a_by_Vegards_law_A": 3.25, "mean_strain_in_plane_percent": -2.09, "strain_along_growth_axis_percent": 1.33, "mean_tensile_stress_in_plane_GPa": -8.6, "mean_bond_lengths_A": {"Ga–N": 1.942, "In–N": 2.092}, "band_gap_eV": {"HSE06": 2.516, "HSE06 with spin–orbit coupling": 2.517}, "standard_errors_of_the_random_cells_mean_eV": {"valence_edge": 0.007, "conduction_edge": 0.005, "gap": 0.012}, "small_cells_HSE06_valleys_above_its_own_conduction_edge_eV": {"Γ": [0.0], "U": [2.42, 2.39, 2.42], "K": [3.28], "M": [3.66, 3.71, 3.66]}, "small_cells_r2SCAN_splitting_of_top_two_valence_bands_by_strain_and_its_low_symmetry_eV": 0.085, "small_cells_own_highest_level_above_the_valence_edge_eV": 0.098, "structure_before_relaxing": {"cell_A": [[6.364, 0.0, 0.0], [-3.182, 5.511, 0.0], [0.0, 0.0, 10.697]], "symbols": ["In", "N", "Ga", "N", "Ga", "N", "Ga", "N", "Ga", "N", "Ga", "N", "Ga", "N", "Ga", "N", "In", "N", "Ga", "N", "Ga", "N", "Ga", "N", "Ga", "N", "In", "N", "Ga", "N", "Ga", "N"], "positions_A": [[0.0, 1.837, 1.337], [0.0, 1.837, 3.343], [1.591, 0.919, 4.011], [1.591, 0.919, 0.669], [0.0, 1.837, 6.686], [0.0, 1.837, 8.691], [1.591, 0.919, 9.36], [1.591, 0.919, 6.017], [-1.591, 4.593, 1.337], [-1.591, 4.593, 3.343], [0.0, 3.674, 4.011], [0.0, 3.674, 0.669], [-1.591, 4.593, 6.686], [-1.591, 4.593, 8.691], [0.0, 3.674, 9.36], [0.0, 3.674, 6.017], [3.182, 1.837, 1.337], [3.182, 1.837, 3.343], [4.773, 0.919, 4.011], [4.773, 0.919, 0.669], [3.182, 1.837, 6.686], [3.182, 1.837, 8.691], [4.773, 0.919, 9.36], [4.773, 0.919, 6.017], [1.591, 4.593, 1.337], [1.591, 4.593, 3.343], [3.182, 3.674, 4.011], [3.182, 3.674, 0.669], [1.591, 4.593, 6.686], [1.591, 4.593, 8.691], [3.182, 3.674, 9.36], [3.182, 3.674, 6.017]]}, "structure_after_relaxing": {"cell_A": [[6.364, 0.0, 0.0], [-3.182, 5.511, 0.0], [0.0, 0.0, 10.703]], "symbols": ["In", "N", "Ga", "N", "Ga", "N", "Ga", "N", "Ga", "N", "Ga", "N", "Ga", "N", "Ga", "N", "In", "N", "Ga", "N", "Ga", "N", "Ga", "N", "Ga", "N", "In", "N", "Ga", "N", "Ga", "N"], "positions_A": [[0.0, 1.831, 1.398], [0.0, 1.836, 3.53], [1.601, 0.894, 4.103], [1.576, 0.82, 0.508], [0.0, 1.843, 6.684], [0.0, 1.848, 8.648], [1.583, 0.909, 9.303], [1.594, 0.901, 6.061], [-1.578, 4.608, 1.277], [-1.497, 4.659, 3.253], [-0.0, 3.713, 4.037], [0.0, 3.76, 0.583], [-1.575, 4.587, 6.746], [-1.583, 4.582, 8.679], [-0.0, 3.677, 9.344], [-0.0, 3.688, 6.012], [3.182, 1.819, 1.348], [3.182, 1.734, 3.46], [4.763, 0.894, 4.103], [4.788, 0.82, 0.508], [3.182, 1.821, 6.741], [3.182, 1.839, 8.692], [4.781, 0.909, 9.303], [4.77, 0.901, 6.061], [1.578, 4.608, 1.277], [1.497, 4.659, 3.253], [3.182, 3.716, 4.077], [3.182, 3.776, 0.601], [1.575, 4.587, 6.746], [1.583, 4.582, 8.679], [3.182, 3.687, 9.339], [3.182, 3.674, 6.189]]}}, "superlattice_before_relaxing": {"cell_A": [[6.364, 0.0, 0.0], [-3.182, 5.511, 0.0], [0.0, 0.0, 31.55]], "symbols": ["Al", "N", "Ga", "N", "Ga", "N", "Ga", "N", "Ga", "N", "Ga", "N", "Ga", "N", "Ga", "N", "Ga", "N", "Ga", "N", "Ga", "N", "Ga", "N", "Ga", "N", "Ga", "N", "Ga", "N", "Ga", "N", "Al", "N", "Ga", "N", "Ga", "N", "Ga", "N", "Ga", "N", "Ga", "N", "Ga", "N", "Ga", "N", "In", "N", "Ga", "N", "Ga", "N", "Ga", "N", "Ga", "N", "Ga", "N", "Ga", "N", "Ga", "N", "In", "N", "Ga", "N", "Ga", "N", "Ga", "N", "Ga", "N", "In", "N", "Ga", "N", "Ga", "N", "In", "N", "Ga", "N", "Ga", "N", "Ga", "N", "In", "N", "Ga", "N", "Ga", "N", "In", "N"], "positions_A": [[-0.0, 1.837, 1.282], [-0.0, 1.837, 3.179], [1.585, 0.922, 3.859], [1.556, 0.939, 0.671], [0.0, 1.837, 6.452], [-0.0, 1.837, 8.399], [1.588, 0.92, 9.043], [1.589, 0.92, 5.811], [-1.59, 4.594, 1.284], [-1.591, 4.593, 3.234], [-0.0, 3.667, 3.859], [-0.0, 3.634, 0.671], [-1.589, 4.594, 6.45], [-1.588, 4.594, 8.404], [-0.0, 3.671, 9.043], [-0.0, 3.672, 5.811], [3.182, 1.836, 1.284], [3.182, 1.837, 3.234], [4.779, 0.922, 3.859], [4.808, 0.939, 0.671], [3.182, 1.835, 6.45], [3.182, 1.834, 8.404], [4.776, 0.92, 9.043], [4.775, 0.92, 5.811], [1.59, 4.594, 1.284], [1.591, 4.593, 3.234], [3.182, 3.674, 3.868], [3.182, 3.674, 0.65], [1.589, 4.594, 6.45], [1.588, 4.594, 8.404], [3.182, 3.674, 9.033], [3.182, 3.674, 5.82], [-0.0, 1.837, 11.612], [-0.0, 1.837, 13.509], [1.585, 0.922, 14.189], [1.556, 0.939, 11.001], [-1.59, 4.594, 11.615], [-1.591, 4.593, 13.565], [-0.0, 3.667, 14.189], [-0.0, 3.634, 11.001], [3.182, 1.836, 11.615], [3.182, 1.837, 13.565], [4.779, 0.922, 14.189], [4.808, 0.939, 11.001], [1.59, 4.594, 11.615], [1.591, 4.593, 13.565], [3.182, 3.674, 14.199], [3.182, 3.674, 10.98], [0.0, 1.831, 16.893], [0.0, 1.836, 19.026], [1.601, 0.894, 19.599], [1.576, 0.82, 16.003], [0.0, 1.843, 22.18], [0.0, 1.848, 24.143], [1.583, 0.909, 24.798], [1.594, 0.901, 21.557], [-1.578, 4.608, 16.772], [-1.497, 4.659, 18.749], [-0.0, 3.713, 19.532], [0.0, 3.76, 16.079], [-1.575, 4.587, 22.241], [-1.583, 4.582, 24.174], [-0.0, 3.677, 24.839], [0.0, 3.688, 21.507], [3.182, 1.819, 16.843], [3.182, 1.734, 18.955], [4.763, 0.894, 19.599], [4.788, 0.82, 16.003], [3.182, 1.821, 22.236], [3.182, 1.839, 24.188], [4.781, 0.909, 24.798], [4.77, 0.901, 21.557], [1.578, 4.608, 16.772], [1.497, 4.659, 18.749], [3.182, 3.716, 19.573], [3.182, 3.776, 16.097], [1.575, 4.587, 22.241], [1.583, 4.582, 24.174], [3.182, 3.687, 24.834], [3.182, 3.674, 21.684], [0.0, 1.831, 27.596], [0.0, 1.836, 29.728], [1.601, 0.894, 30.301], [1.576, 0.82, 26.706], [-1.578, 4.608, 27.475], [-1.497, 4.659, 29.451], [-0.0, 3.713, 30.235], [0.0, 3.76, 26.781], [3.182, 1.819, 27.546], [3.182, 1.734, 29.658], [4.763, 0.894, 30.301], [4.788, 0.82, 26.706], [1.578, 4.608, 27.475], [1.497, 4.659, 29.451], [3.182, 3.716, 30.275], [3.182, 3.776, 26.799]]}, "superlattice_after_relaxing": {"cell_A": [[6.364, 0.0, 0.0], [-3.182, 5.511, 0.0], [0.0, 0.0, 31.55]], "symbols": ["Al", "N", "Ga", "N", "Ga", "N", "Ga", "N", "Ga", "N", "Ga", "N", "Ga", "N", "Ga", "N", "Ga", "N", "Ga", "N", "Ga", "N", "Ga", "N", "Ga", "N", "Ga", "N", "Ga", "N", "Ga", "N", "Al", "N", "Ga", "N", "Ga", "N", "Ga", "N", "Ga", "N", "Ga", "N", "Ga", "N", "Ga", "N", "In", "N", "Ga", "N", "Ga", "N", "Ga", "N", "Ga", "N", "Ga", "N", "Ga", "N", "Ga", "N", "In", "N", "Ga", "N", "Ga", "N", "Ga", "N", "Ga", "N", "In", "N", "Ga", "N", "Ga", "N", "In", "N", "Ga", "N", "Ga", "N", "Ga", "N", "In", "N", "Ga", "N", "Ga", "N", "In", "N"], "positions_A": [[0.0, 1.835, 1.262], [0.0, 1.838, 3.164], [1.58, 0.923, 3.873], [1.558, 0.919, 0.67], [-0.0, 1.834, 6.464], [-0.0, 1.836, 8.398], [1.59, 0.921, 9.042], [1.586, 0.921, 5.815], [-1.573, 4.592, 1.331], [-1.582, 4.592, 3.264], [0.0, 3.658, 3.884], [0.0, 3.644, 0.635], [-1.591, 4.594, 6.452], [-1.589, 4.596, 8.396], [-0.0, 3.672, 9.033], [-0.0, 3.667, 5.823], [3.182, 1.813, 1.312], [3.182, 1.825, 3.252], [4.784, 0.923, 3.873], [4.806, 0.919, 0.67], [3.182, 1.834, 6.452], [3.182, 1.833, 8.396], [4.774, 0.921, 9.041], [4.778, 0.921, 5.815], [1.573, 4.592, 1.331], [1.582, 4.592, 3.264], [3.182, 3.669, 3.874], [3.182, 3.674, 0.79], [1.591, 4.593, 6.452], [1.589, 4.596, 8.396], [3.182, 3.674, 9.022], [3.182, 3.672, 5.82], [-0.0, 1.843, 11.593], [-0.0, 1.851, 13.48], [1.58, 0.914, 14.137], [1.558, 0.941, 10.989], [-1.59, 4.59, 11.59], [-1.593, 4.586, 13.524], [-0.0, 3.681, 14.167], [-0.0, 3.635, 10.976], [3.182, 1.844, 11.607], [3.182, 1.853, 13.552], [4.784, 0.914, 14.137], [4.806, 0.941, 10.989], [1.59, 4.59, 11.59], [1.592, 4.586, 13.524], [3.182, 3.695, 14.194], [3.182, 3.674, 10.955], [0.0, 1.838, 16.92], [0.0, 1.838, 19.051], [1.601, 0.896, 19.615], [1.575, 0.823, 16.044], [0.0, 1.843, 22.185], [0.0, 1.847, 24.145], [1.584, 0.908, 24.787], [1.594, 0.901, 21.57], [-1.575, 4.612, 16.806], [-1.494, 4.661, 18.778], [0.0, 3.713, 19.553], [-0.0, 3.766, 16.111], [-1.575, 4.587, 22.243], [-1.583, 4.582, 24.174], [-0.0, 3.677, 24.826], [-0.0, 3.687, 21.523], [3.182, 1.821, 16.87], [3.182, 1.736, 18.981], [4.763, 0.896, 19.615], [4.789, 0.823, 16.044], [3.182, 1.822, 22.238], [3.182, 1.839, 24.188], [4.78, 0.908, 24.787], [4.77, 0.901, 21.57], [1.575, 4.612, 16.806], [1.495, 4.661, 18.779], [3.182, 3.719, 19.585], [3.182, 3.783, 16.15], [1.575, 4.587, 22.243], [1.583, 4.582, 24.174], [3.182, 3.686, 24.825], [3.182, 3.674, 21.695], [0.0, 1.834, 27.566], [0.0, 1.836, 29.692], [1.598, 0.894, 30.263], [1.577, 0.819, 26.694], [-1.577, 4.608, 27.455], [-1.493, 4.658, 29.43], [0.0, 3.708, 30.207], [-0.0, 3.763, 26.766], [3.182, 1.819, 27.523], [3.182, 1.732, 29.635], [4.766, 0.894, 30.263], [4.787, 0.819, 26.694], [1.576, 4.608, 27.455], [1.493, 4.658, 29.43], [3.182, 3.717, 30.233], [3.182, 3.777, 26.79]]}, "run_times": ["r²SCAN+rVV10 relaxation of the 32-atom cell in our DFT code (32 atoms): 26 s on 16 vCPUs (AMD EPYC).", "HSE06 levels of the 32-atom cell in our DFT code (32 atoms): 38 s on 16 vCPUs (AMD EPYC).", "r²SCAN+rVV10 relaxation of a random cell of 256 atoms in our DFT code, 6 runs (256 atoms): 182 to 248 s each on 32 vCPUs (AMD EPYC, Intel Xeon).", "HSE06 levels of a random cell of 256 atoms in our DFT code, 6 runs (256 atoms): 16 to 20 s each on one H200."]}